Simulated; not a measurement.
{"formula": "Li2O2", "space_group": "P-6m2", "property": "Seebeck coefficient against doping and temperature", "of": {"carriers": "electrons"}, "method": {"name": "Boltzmann equation at a constant relaxation time, on r²SCAN's bands with spin–orbit coupling", "program": "The DFT code and BoltzTraP2 26.3.1", "known_error": "In our only tests with gaps over 1 eV in r²SCAN, on three oxides and TiCoSb, whose gaps reach 2.2 eV, it fell short of all 14 measured coefficients, typically by a third."}, "notes": ["BoltzTraP2 interpolated the bands from 319 k-points that symmetry leaves distinct, and misses further points near the edges by about 1 meV.", "Each mass is that of one parabolic band with as many electrons and the same conductivity or Seebeck coefficient.", "While one sign of carrier conducts, the coefficient depends on how the relaxation time changes with energy, and not on its length. The second set of values has scattering in proportion to the density of states, which in doped crystals missed measurements by more, nearly always falling short, and sometimes had the wrong sign.", "Doping only moves the Fermi level in the static crystal's bands, which is crude at 10²¹ per cm³. Phonon drag and polarons are left out, and whether the crystal can be so doped or so heated isn't calculated.", "The remaining notes are on the crystal's structure and ground state.", "The gap in r²SCAN is typically 20 to 30% too narrow, by our tests."], "caution": "Some of these results are doubtful; see the notes after them.", "structure": {"cell": {"a": 3.096, "c": 3.94}, "sites": [["Li", "1a", 0, 0, 0], ["Li", "1d", "1/3", "2/3", 0.5], ["O", "2i", "2/3", "1/3", 0.1934]], "relaxed_in": "r²SCAN", "starting_structure": "a calculated one from the Alexandria database"}, "values": {"net_doping_per_cm3": [1e+18, 1e+19, 1e+20, 1e+21], "seebeck_coefficient_microvolt_per_K": {"300 K": [-559, -362, -178, -61], "600 K": [-663, -465, -273, -119], "900 K": [-731, -533, -338, -168]}, "seebeck_coefficient_with_scattering_by_density_of_states_microvolt_per_K": {"300 K": [-500, -305, -129, -29], "600 K": [-596, -398, -208, -61], "900 K": [-654, -456, -262, -98]}, "seebeck_coefficient_by_axis_microvolt_per_K": {"a": {"300 K": [-548, -351, -167, -48], "600 K": [-640, -442, -250, -89], "900 K": [-693, -495, -299, -121]}, "c": {"300 K": [-560, -363, -180, -62], "600 K": [-665, -467, -275, -121], "900 K": [-735, -537, -342, -172]}}, "conductivity_over_relaxation_time_1e18_per_ohm_m_s": {"300 K": [0.04, 0.4, 4.0, 38], "600 K": [0.039, 0.39, 3.9, 37], "900 K": [0.038, 0.38, 3.8, 36]}, "conductivity_over_relaxation_time_by_axis_1e18_per_ohm_m_s": {"a": {"300 K": [0.0066, 0.065, 0.62, 4.6], "600 K": [0.0056, 0.056, 0.54, 4.2], "900 K": [0.0047, 0.047, 0.46, 3.7]}, "c": {"300 K": [0.11, 1.1, 11, 100], "600 K": [0.11, 1.1, 11, 100], "900 K": [0.1, 1.0, 10, 100]}}, "fermi_level_above_the_conduction_band_bottom_eV": {"300 K": [-0.1, -0.04, 0.03, 0.2], "600 K": [-0.26, -0.14, -0.01, 0.18], "900 K": [-0.45, -0.27, -0.08, 0.15]}, "conductivity_mass_in_electron_masses": {"300 K": [0.7, 0.7, 0.7, 0.75], "600 K": [0.72, 0.72, 0.72, 0.76], "900 K": [0.74, 0.74, 0.75, 0.77]}, "seebeck_mass_in_electron_masses": {"300 K": [1.7, 1.7, 1.7, 2.1], "600 K": [1.9, 1.9, 1.9, 2.2], "900 K": [2.1, 2.1, 2.1, 2.4]}, "highest_power_factor_over_relaxation_time_1e10_W_per_m_K2_s": {"300 K": 14, "600 K": 52, "900 K": 100}, "doping_at_that_power_factor_per_cm3": {"300 K": 3e+20, "600 K": 1e+21, "900 K": 1e+21}, "seebeck_coefficient_at_that_power_factor_microvolt_per_K": {"300 K": -105, "600 K": -119, "900 K": -168}, "gap_of_these_bands_eV": 2.34}, "ground_state": {"method": "r²SCAN", "program": "dft", "energy_above_hull_meV_per_atom": 31, "magnetic_order": "none"}, "notes_on_the_results": {"notes": ["The bands have a gap of 2.34 eV, against a gap of 2.35 eV without spin–orbit coupling.", "Within 0.3 eV of their bottom, the conduction bands have minima at A (one valley). Valleys with a barrier of under 15 meV between them count as one.", "The values without an axis are for grains of all orientations side by side. It can conduct under 5% as well in the plane of a and b as it does at best, so the coefficient there is of little use.", "The highest power factor is sought among the dopings of 10¹⁷ to 10²¹ per cm³ that give the coefficient the carriers' own sign, and leave the Fermi level within 0.5 eV of the gap. At 600 and 900 K it is still rising at one of those limits.", "The remaining notes are on the crystal's structure and ground state.", "The crystal lies 31 meV per atom above another structure of this formula, one from the Materials Project in space group P6_3/mmc."]}, "run_times": {"this_property": ["r²SCAN+SOC single point with band energies, 3 runs (4 atoms, 384 k-points): from 10 s (bands at 114 k-points) to 12 s (bands at 158 k-points) on 4 vCPUs (Intel Xeon), summing to 32 s.", "BoltzTraP2, band interpolation and Boltzmann transport (4 atoms, 6 bands, 319 irreducible k-points): 15 s on 4 vCPUs (Intel Xeon).", "BoltzTraP2, band interpolation and search for valleys (4 atoms, 6 bands, 319 irreducible k-points): 10 s on 4 vCPUs (Intel Xeon).", "Together these used 3.8 vCPU-minutes."]}}